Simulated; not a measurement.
{"material": "amorphous Hf₅₆Si₂₇Al₁₇ oxynitride with 6% N", "nominal_atomic_percent": {"Al": 5.95, "Hf": 19.59, "N": 3.9, "O": 61.12, "Si": 9.44}, "how_its_cells_were_made": "The learned potential PET-MAD-S 1.6 cooled 6 melts of about 101 atoms (starting temperature 4100 to 4500 K) at 90 to 99 K/ps, with its pressure corrected to DFT's, to 45% of their starting temperature, and then to 300 K in a few ps. VASP, in r²SCAN+rVV10 without spin, then relaxed each glass's atoms and volume at 0 K. Springs kept the hot anions from pairing. So fast a quench leaves more disorder than a real glass has, and the composition may really crystallise or unmix.", "cell": "Number 3 of 6. One cell's values scatter about the glass's.", "atoms_in_the_cell": {"Al": 6, "Hf": 20, "N": 4, "O": 63, "Si": 10}, "structure": {"method": "A learned potential's quench, last relaxed in r²SCAN+rVV10 by our DFT code.", "cubic_cell_side_angstrom": 10.719, "positions_angstrom": {"Al": [[2.92, 5.11, 7.46], [2.54, 0.62, 3.85], [3.44, 7.42, 0.69], [0.86, 1.6, 7.97], [8.33, 7.43, 8.56], [5.54, 3.59, 6.24]], "Hf": [[1.96, 1.2, 0.81], [9.42, 3.24, 0.64], [10.06, 4.75, 8.39], [7.81, 5.45, 5.99], [5.55, 10.71, 4.52], [4.72, 9.91, 1.21], [7.73, 9.84, 10.62], [6.54, 4.34, 8.9], [8.03, 2.34, 4.65], [7.81, 8.48, 3.49], [1.92, 4.99, 10.3], [8.32, 1.78, 7.99], [3.97, 2.52, 9.51], [3.49, 1.58, 6.54], [10.4, 10.45, 2.52], [7.08, 4.97, 3.01], [10.41, 0.1, 5.38], [3.39, 8.49, 6.65], [6.12, 2.21, 1.54], [1.32, 8.94, 10.12]], "N": [[5.8, 8.99, 3.06], [7.75, 3.37, 1.74], [7.24, 9.64, 5.27], [8.79, 4.21, 4.2]], "O": [[9.96, 5.52, 6.4], [1.19, 0.54, 9.63], [4.12, 0.66, 8.4], [9.78, 9.26, 6.62], [6.69, 0.68, 7.95], [5.77, 9.86, 9.89], [7.4, 6.66, 1.82], [3.39, 5.61, 1.13], [5.17, 3.9, 2.29], [1.52, 8.97, 7.98], [5.06, 9.22, 7.39], [7.97, 7.42, 6.73], [10.56, 4.66, 10.35], [8.85, 1.19, 6.11], [1.26, 0.79, 6.45], [3.43, 8.21, 2.29], [1.45, 1.4, 2.61], [8.48, 0.89, 10.05], [1.81, 7.06, 10.62], [10.16, 7.42, 8.48], [1.17, 9.92, 1.19], [3.98, 7.9, 4.89], [3.59, 10.55, 5.43], [0.88, 7.54, 6.04], [5.23, 3.02, 7.94], [2.27, 3.05, 0.07], [7.7, 7.72, 10.23], [7.59, 6.61, 4.31], [2.41, 2.47, 8.04], [3.65, 3.86, 6.13], [2.79, 2.19, 4.69], [4.05, 0.28, 2.91], [3.25, 9.12, 10.59], [6.62, 1.42, 3.52], [9.58, 1.2, 3.72], [3.59, 4.61, 9.14], [10.4, 1.41, 0.62], [3.44, 6.78, 7.43], [0.14, 5.93, 3.95], [9.65, 9.25, 3.99], [2.9, 4.56, 3.5], [6.37, 4.12, 4.72], [8.18, 5.65, 8.4], [5.77, 2.9, 10.37], [0.73, 3.49, 4.54], [8.37, 3.39, 9.41], [10.42, 2.94, 7.81], [1.14, 10.25, 4.08], [5.37, 1.76, 5.73], [10.03, 0.64, 8.28], [1.32, 5.24, 8.36], [5.25, 7.73, 0.58], [6.04, 5.21, 7.03], [7.69, 3.32, 6.72], [10.53, 4.01, 2.08], [1.87, 5.19, 5.82], [4.98, 6.23, 3.13], [3.95, 1.08, 0.45], [7.9, 9.21, 8.28], [8.59, 9.52, 1.75], [9.98, 9.57, 10.22], [6.23, 5.52, 10.42], [6.49, 0.24, 1.16]], "Si": [[6.62, 6.88, 0.42], [10.15, 0.44, 9.92], [10.39, 4.35, 3.64], [4.57, 7.85, 3.4], [7.99, 9.05, 6.64], [0.19, 8.27, 7.33], [4.04, 5.03, 2.5], [2.35, 3.81, 4.84], [0.51, 6.04, 5.51], [5.47, 10.43, 8.41]]}}, "density": {"method": "The volume that VASP's r²SCAN+rVV10 gave after the learned potential's quench.", "known_error": "It was 4% from the measured density (root mean square) in 45 oxide glasses and dense films.", "g_per_cm3": 6.85}, "thermal_conductivity": {"method": "Calculated by the harmonic theory of Allen and Feldman, in r²SCAN+rVV10 without spin, by our plane-wave PAW DFT code. That relaxed the cell's atoms again at its volume, to 0.003 eV/Å, and found its force constants by perturbation theory, at 500 eV and Γ. They were interpolated to 4×4×4 wavevectors, with the long-ranged forces of the Born charges. A mode's diffusivity sums its couplings to the others by the heat flux, and we gave that sum's delta function a Gaussian's standard deviation of 1.3 meV, which is four spacings of the lower half of the modes. The modes have Bose–Einstein statistics, and the structure is frozen at every temperature. Anharmonicity, the long free paths of sound waves, any electrons' heat and a film's interfaces are left out.", "known_error": "It usually reads low, and it failed its check on films. For about 55 bulk oxide glasses at room temperature, it gave a median 0.8 of the measured value, and 0.65 to 1.1 for eight in ten. About a quarter of those were measured as diffusivities, which we multiplied by our own heat capacities. For 19 oxide and nitride films the median was 0.8 too, but that range was 0.5 to 1.6, and it predicted the changes between one laboratory's films no better than assuming none. In–Zn and In–Ga–Zn oxides read 0.45 to 0.75, and no oxide of Hf or Zr could be checked. Other temperatures are nearly unchecked, and the cold values can be much lower still, as Si₃N₄'s was at 100 K.", "at_300_k_w_per_m_k": 0.758, "along_x_y_and_z_at_300_k_w_per_m_k": [0.734, 0.721, 0.821], "by_temperature_w_per_m_k": {"100 K": 0.341, "150 K": 0.489, "200 K": 0.605, "250 K": 0.693, "300 K": 0.758, "400 K": 0.844, "500 K": 0.894, "600 K": 0.924}}, "dielectric_response": {"method": "Perturbation theory in r²SCAN+rVV10 by our DFT code, on a shifted 2×2×2 mesh, with the ions' part from the harmonic modes at Γ. One soft mode can dominate that part in a cell.", "known_error": "These weren't themselves checked against measurements. In 356 oxide cells both constants were a median 2% above those of a method in VASP, whose static constant erred by about 25% against measured oxides. That one was 1.6 to 1.8 times too high for five of nine films with much La or Zr, and only 0.4 to 0.6 of the four highest measured constants, those of Nb₂O₅, SrTa₂O₆, LaLuO₃ and a bismuth borate.", "electronic_dielectric_constant": 3.75, "static_dielectric_constant": 12.8, "mean_born_charges_e": {"Al": 3.03, "Hf": 4.74, "N": -2.62, "O": -2.19, "Si": 3.52}}, "run_times": ["r²SCAN+rVV10 relaxation, perturbation theory with a field and Allen–Feldman sums in our DFT code (103 atoms): 689 s on 16 vCPUs (AMD EPYC)."]}